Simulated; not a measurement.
{"formula": "CrMn2SnN", "space_group": "P4/mmm", "property": "plasma frequency and Fermi velocity", "method": {"name": "r²SCAN", "program": "The DFT code and BoltzTraP2 26.3.1", "known_error": "In our tests on 28 metals, its plasma frequencies missed the measured ones by 13% in the median and were mostly too high, most of all in the magnets Fe and FeSn, at 1.7 and 2.6 times the measured."}, "notes": ["BoltzTraP2 interpolated the bands from 147 irreducible k-points. The sums over the Fermi surface are at 300 K, without spin–orbit coupling. The plasma frequency is Drude's, unscreened. All electrons are taken to have one mean free path λ, which isn't calculated. Correlations that make electrons heavier are left out.", "These are the figures of the magnetic order that is given, and can change much with that order.", "The remaining notes are on the crystal's structure and ground state.", "r²SCAN can give a metal moments that are too large, or that the real one lacks, and can choose the wrong order.", "r²SCAN's large moments on Mn made several metals' volumes over 5% too large in our tests."], "caution": "The crystal's structure or ground state is in some doubt; see the notes after the results.", "values": {"plasma_frequency_eV": 3.18, "rms_fermi_velocity_1e5_m_per_s": 4.26, "resistivity_times_mean_free_path_1e-16_ohm_m2": 21.2, "lowest_plasma_frequency_eV": 1.73, "highest_plasma_frequency_eV": 3.7, "resistivity_times_mean_free_path_along_best_axis_1e-16_ohm_m2": 15.9, "resistivity_times_mean_free_path_along_worst_axis_1e-16_ohm_m2": 62.5}, "structure": {"cell": {"a": 4.098, "c": 4.136}, "sites": [["Cr", "1a", 0, 0, 0], ["Mn", "2e", 0, 0.5, 0.5], ["Sn", "1c", 0.5, 0.5, 0], ["N", "1b", 0, 0, 0.5]], "relaxed_in": "r²SCAN", "starting_structure": "a calculated one from the Alexandria database"}, "ground_state": {"method": "r²SCAN", "program": "dft", "energy_above_hull_meV_per_atom": 52, "magnetic_order": "antiferromagnetic"}, "notes_on_the_results": {"notes": ["The plasma frequency is 3.70 eV in the ab plane and 1.73 along c, with a root mean square of 3.18. On their own k-mesh, these sums have 0.30 states per eV and atom at the Fermi level.", "The resistivity times λ is 15.9 × 10⁻¹⁶ Ω m² in the ab plane and 62.5 along c, with a harmonic mean of 21.2.", "The remaining notes are on the crystal's structure and ground state.", "In its magnetic order, a distortion shifts atoms by up to 0.07 Å, which is averaged out in the structure that is given."]}, "run_times": {"this_property": ["r²SCAN single point with band energies, 3 runs (10 atoms, 576 k-points, spin-polarised): from 13 s (bands at 65 k-points) to 53 s (bands at 320 k-points) on 16 vCPUs (AMD EPYC), summing to 87 s.", "BoltzTraP2, band interpolation and Boltzmann transport, 2 runs (10 atoms, 12 bands): 4 s (65 irreducible k-points) and 4 s (147 irreducible k-points) on 4 vCPUs (AMD EPYC).", "Together these used 24 vCPU-minutes."]}}